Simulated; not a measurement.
{"formula": "MgCdTe2", "space_group": "Pm", "property": "relaxed structure and formation energy", "method": {"name": "r²SCAN+rVV10", "program": "dft", "known_error": "On compounds with a large volume per atom in our tests, it missed measured formation enthalpies by 0.06 eV per atom and volumes by 1.7% on average. Its competing phases and elements may have used any of our builds. Put on one zero, their energies agreed within 0.13 meV per atom in nine of ten, but about one magnetic run in fifty ended in another state."}, "notes": ["A learned potential took the relaxation's first steps, and DFT finished it. No distortion of lower symmetry was looked for, except any that an order of spins or orbitals brings, so the crystal may be unstable against one.", "The values with spin–orbit coupling rest on a further run, with no atom moved. All the others leave it out.", "The hull is built from a list of measured and predicted phases of these elements, in the same method. Most of those were relaxed by a learned potential and then loosely by DFT, which in a few left the potential's cell as it was.", "A label such as Mg1 counts that element's sites, in the structure's order.", "The formation energy is relative to hcp Mg, hcp Cd and trigonal Te.", "The gap in r²SCAN+rVV10 is typically 20 to 30% too narrow, by our tests.", "With spin–orbit coupling a gap in r²SCAN+rVV10 is usually too narrow, so it needn't be nearer the real one than the gap without."], "structure": {"cell": {"a": 7.862, "b": 4.66, "c": 7.87, "beta": 108.48}, "sites": [["Mg", "1a", 0, 0, 0], ["Mg", "1b", 0.2502, 0.5, 0.2663], ["Cd", "1a", 0.5095, 0, 0.5082], ["Cd", "1b", 0.5025, 0.5, 0.003], ["Te", "1a", 0.1188, 0, 0.3823], ["Te", "1a", 0.6288, 0, 0.8831], ["Te", "1b", 0.1217, 0.5, 0.8805], ["Te", "1b", 0.6395, 0.5, 0.3842]], "relaxed_in": "r²SCAN+rVV10", "before_relaxation": {"source": "a calculated one from the Alexandria database", "space_group": "Pm", "cell": {"a": 8.05, "b": 4.688, "c": 8.099, "beta": 109.16}, "sites": [["Mg", "1a", 0, 0, 0], ["Mg", "1b", 0.2518, 0.5, 0.2604], ["Cd", "1a", 0.5084, 0, 0.5073], ["Cd", "1b", 0.5021, 0.5, 0.0018], ["Te", "1a", 0.1213, 0, 0.3747], ["Te", "1a", 0.6294, 0, 0.8799], ["Te", "1b", 0.1227, 0.5, 0.8832], ["Te", "1b", 0.6345, 0.5, 0.3802]]}}, "values": {"formation_energy_eV_per_atom": -0.702, "energy_above_hull_meV_per_atom": 71, "cohesive_energy_eV_per_atom": 2.74, "band_gap_eV": 1.72, "gap_is_direct": true, "least_direct_gap_eV": 1.72, "density_g_per_cm3": 4.76, "volume_Å3_per_atom": 34.18, "magnetic_order": "none", "formation_energy_with_spin_orbit_eV_per_atom": -0.694, "band_gap_with_spin_orbit_eV": 1.49, "least_direct_gap_with_spin_orbit_eV": 1.49, "dimensions_of_bonding": 3, "is_polar": true, "nearest_neighbours_Å": {"Mg–Te": 2.77, "Cd–Te": 2.8}, "neighbours": {"Mg1": "4 Te (1 at 2.77, 2 at 2.79 and 1 at 2.85 Å) [MgTe₄ tetrahedron]", "Mg2": "4 Te (2 at 2.82, 1 at 2.88 and 1 at 2.90 Å) and 3 Cd (2 at 3.28 and 1 at 3.29 Å) [MgTe₄ tetrahedron]", "Cd1": "4 Te (1 at 2.80, 2 at 2.84 and 1 at 2.91 Å) and 2 Mg at 3.28 Å [CdTe₄ tetrahedron]", "Cd2": "4 Te (2 at 2.81, 1 at 2.84 and 1 at 2.85 Å) and 1 Mg at 3.29 Å [CdTe₄ tetrahedron]", "Te1 and Te3": "3 Mg at 2.79 to 2.88 Å and 1 Cd at 2.84 to 2.91 Å", "Te2": "1 Mg at 2.77 Å and 3 Cd (1 at 2.80 and 2 at 2.81 Å)", "Te4": "3 Cd (2 at 2.84 and 1 at 2.85 Å) and 1 Mg at 2.90 Å"}, "shortest_distances_of_other_pairs_Å": {"Mg–Mg": 3.33}, "lowest_mixture_of_other_formulas": [{"formula": "CdTe", "space_group": "F-43m", "share_of_atoms": 0.5, "formation_energy_eV_per_atom": -0.517, "structure_is_from": "the Materials Project"}, {"formula": "MgTe", "space_group": "P6_3mc", "share_of_atoms": 0.5, "formation_energy_eV_per_atom": -1.029, "structure_is_from": "the Materials Project"}], "energy_above_that_mixture_meV_per_atom": 71}, "notes_on_the_results": {"notes": ["Through its 4 Te, Mg1 shares edges with 2 Mg, and corners with 2 Mg (Mg–Te–Mg 113°) and 6 Cd. Through its 4 Te, Mg2 shares edges with 2 Mg and 3 Cd, and corners with 2 Mg (Mg–Te–Mg 112°). Through its 4 Te, Cd1 shares edges with 2 Mg, and corners with 2 Mg and 6 Cd (Cd–Te–Cd 108 to 110°). Through its 4 Te, Cd2 shares an edge with 1 Mg, and corners with 4 Mg and 6 Cd (Cd–Te–Cd 108 to 112°).", "Another structure of this formula, one from the Materials Project in space group R3m, lies 68 meV per atom below the crystal. That structure has a formation energy of −0.771 eV per atom and 34.0 Å³ per atom, and is listed with 4 atoms in its primitive cell. On its own mesh of k-points, that structure's gap is 1.9 eV in r²SCAN+rVV10.", "No moments survive from a start with parallel spins.", "The band gap is direct, at Γ."]}, "run_times": {"relaxation_and_ground_state": ["The learned potential PET-MAD, first guess at the structure, which DFT may not use (8 atoms): 11 s on 4 vCPUs (Intel Xeon).", "r²SCAN+rVV10 single point, 3 runs (8 atoms): from 9 s (32 k-points) to 24 s (128 k-points) on 4 vCPUs (AMD EPYC), summing to 53 s.", "r²SCAN+rVV10 relaxation (8 atoms, 32 k-points, 6 steps): 20 s on 4 vCPUs (AMD EPYC).", "r²SCAN+rVV10 single point with band energies (8 atoms, 32 k-points, bands at 100 k-points): 13 s on 16 vCPUs (AMD EPYC).", "r²SCAN+rVV10 single point with band energies (8 atoms, 32 k-points, bands at 11 k-points): 11 s on 4 vCPUs (AMD EPYC).", "r²SCAN+rVV10+SOC single point with band energies, 2 runs (8 atoms, 32 k-points): 13 s (bands at 12 k-points) and 16 s (with a search for the band edges over many further k-points) on 16 vCPUs (AMD EPYC).", "Together these used 18 vCPU-minutes."]}}